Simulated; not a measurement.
{"formula": "Li2GdYF8", "space_group": "I-4", "property": "effective masses", "method": {"name": "r²SCAN without spin–orbit coupling or phonons, as the bare bands' conductivity masses, averaged over each edge's carriers at 300 K", "program": "The DFT code and BoltzTraP2 26.3.1"}, "notes": ["A carrier's mass is the harmonic mean over directions.", "The distance to the next band is the least at one k-point, among the states within 0.1 eV of the edge.", "A density-of-states mass is that of one band with both spins which would hold as many carriers.", "Spin–orbit coupling on its heavy atoms can change the masses markedly.", "The moments are held in their order, which a real crystal may have lost at 300 K. Another order, even of nearly the same energy, can halve or double a heavy mass.", "Values are capped at 50 mₑ. A heavier mass is only rough, and the interpolation's noise can make it far too light.", "Coordinates of k are in the reciprocal axes of the conventional cell.", "The remaining notes are on the crystal's structure and ground state.", "The gap of a halide in r²SCAN is typically 25 to 35% too narrow, by our tests.", "r²SCAN can choose the wrong magnetic order, or give one to a crystal that really has none."], "caution": "Some of these results are doubtful; see the notes after them.", "structure": {"cell": {"a": 5.183, "c": 10.843}, "sites": [["Li", "2a", 0, 0, 0], ["Li", "2c", 0, 0.5, 0.25], ["Gd", "2b", 0, 0, 0.5], ["Y", "2d", 0, 0.5, 0.75], ["F", "8g", 0.1587, 0.2795, 0.9179], ["F", "8g", 0.1653, 0.7795, 0.3292]], "relaxed_in": "r²SCAN", "starting_structure": "a calculated one from the Alexandria database"}, "values": {"electron_mass_mₑ": "over 50", "electron_masses_by_direction_mₑ": {"in the ab plane": "over 50", "along c": "over 50"}, "electron_density_of_states_mass_mₑ": "over 50", "conduction_bottom_at": "near k = (0.26, 0.29, 0.07)", "distance_to_the_next_conduction_band_of_its_spin_eV": 0.0, "distance_to_the_conduction_bottom_of_the_other_spin_eV": 1.78, "hole_mass_mₑ": 23, "hole_masses_by_direction_mₑ": {"in the ab plane": 24, "along c": 21}, "hole_density_of_states_mass_mₑ": 16, "effective_density_of_valence_states_at_300_K_per_cm3": 1.6e+21, "valence_top_at": "near k = (0.24, 0.29, 1)", "distance_to_the_next_valence_band_of_its_spin_eV": 0.04, "distance_to_the_valence_top_of_the_other_spin_eV": 0.37}, "ground_state": {"method": "r²SCAN", "program": "dft", "energy_above_hull_meV_per_atom": 2, "magnetic_order": "ferromagnetic", "kind_of_order_is_decided_in_this_method": false}, "notes_on_the_results": {"notes": ["Electrons, whose edge lies at a point near k = (0.26, 0.29, 0.07): 3800 mₑ in the ab plane and 8000 along c, with a harmonic mean of 4600. Their density-of-states mass, that of one band with both spins which would hold as many carriers as all their valleys do, is 80 mₑ. At the edge's own wavevector, the next band of its spin lies 0.01 eV higher. Among the states within 0.1 eV of the edge, that vertical distance falls to zero. The other spin's edge lies about 1.78 eV higher.", "HSE06 puts the conduction bottom at Γ, so the electrons' masses may differ from these.", "HSE06 puts the valence top at zone-boundary point k = (0, 0, 1), so the holes' masses may differ from these.", "The conduction bottom is probably gadolinium's empty 4f level, as it chiefly was in 161 of the 162 similar crystals with such heavy electrons whose edges we analysed. The electrons' masses then depend strongly on where that level falls, and in one repeat a second code's was nearly three times as heavy.", "The remaining notes are on the crystal's structure and ground state.", "The magnetic order is undecided, since the lowest states are too close to rank with confidence."], "on_the_method": {"known_error": "We have no test on magnets or on bands as narrow as its electrons' and holes', whose masses depend strongly on the functional, and whose real carriers often hop as small polarons."}}, "run_times": {"this_property": ["r²SCAN single point with band energies, 4 runs (12 atoms, 256 k-points, spin-polarised): from 10 s (bands at 67 k-points) to 35 s (bands at 320 k-points) on 16 vCPUs, summing to 83 s.", "r²SCAN single point with band energies (12 atoms, 256 k-points, bands at 2 k-points, spin-polarised): 20 s on 4 vCPUs (AMD EPYC).", "BoltzTraP2, band interpolation and Boltzmann transport (12 atoms, 18 bands, 137 irreducible k-points): 11 s on 4 vCPUs (Intel Xeon).", "Together these used 24 vCPU-minutes."]}}